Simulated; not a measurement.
{"formula": "Y4Mg3Ni2", "space_group": "P2/m", "property": "core-level shift in X-ray photoemission", "of": {"line": "Ni 2p", "reference": "NiAl, in space group 221"}, "method": {"name": "r²SCAN without spin–orbit coupling, with a core electron lifted to the Fermi level on one atom in a supercell of 36 atoms, and the valence electrons relaxed (ΔSCF). Our own script subtracts the reference crystal's result", "program": "VASP 6.6.1", "known_error": "In our tests on 43 lines of metals it missed the measured shifts by 0.3 eV on average, and Pd's and Pt's in intermetallics were about 0.6 too high."}, "notes": ["A positive shift is a higher binding energy than the reference's. The initial-state part is from the level's depth in the ground state, and the screening part is positive where the hole is screened less well than in the reference. Satellites, vibrations and surfaces are left out.", "The level's depth is from the crystal's own cell, and the screening part from two runs of the supercell with the same settings, with the hole and without. There the hole's atom is a species of its own, and the others may have softer PAW files.", "The reference was calculated at its measured structure."], "values": {"binding_energy_from_the_fermi_level_eV": 852.5, "binding_energy_shift_eV": -0.3, "initial_state_part_eV": -0.23, "screening_part_eV": -0.07, "counted_from": "the Fermi level", "reference_counted_from": "the Fermi level"}, "structure": {"cell": {"a": 7.494, "b": 3.622, "c": 8.4, "beta": 108.3}, "sites": [["Y", "2m", 0.0907, 0, 0.7228], ["Y", "2m", 0.3934, 0, 0.1735], ["Mg", "1b", 0, 0.5, 0], ["Mg", "2n", 0.2954, 0.5, 0.5011], ["Ni", "2n", 0.3452, 0.5, 0.8928]], "relaxed_in": "r²SCAN", "starting_structure": "a calculated one, made by putting other elements into a structure from the Materials Project or the Crystallography Open Database and relaxing it with the learned potential PET-OMat"}, "ground_state": {"method": "r²SCAN", "program": "our DFT code", "energy_above_hull_meV_per_atom": 0, "magnetic_order": "none"}, "run_times": {"this_property": ["VASP, r²SCAN ground state with its core levels, 2 runs: 33 s (2 atoms, 8,788 k-points) and 46 min (9 atoms, 420 k-points) on 16 vCPUs.", "VASP, r²SCAN ΔSCF core-level binding energy from a ground state and a core-hole run, 2 runs: 3.7 min (32 atoms, 4×4×4 k-mesh) and 20 min (36 atoms, 36 k-points) on 16 vCPUs (AMD EPYC).", "Together these used 19 vCPU-hours.", "Its runs, timed or not, include those on its reference."]}}